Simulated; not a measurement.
{"formula": "Ag2TeO3", "space_group": "P2_1/c", "property": "point defect", "of": {"defect": "N on O's site", "site": ["O", "4e", 0.2424, 0.531, 0.1799]}, "method": {"name": "r²SCAN supercell at one k-point, searched from several starting structures in PBEsol, corrected for its size, and set against HSE06's band edges", "program": "VASP 6.6.1, with our DFT code for the band edges and the permittivity, and pydefect 0.10.1 for the correction", "known_error": "Twenty-four acceptors' levels were 0.26 eV from measured ones on average, and mostly too deep; formation energies were 0.5 eV off for Schottky and Frenkel pairs, nearly all in halides, and a like calculation of neutral oxygen vacancies was 0.8 eV off."}, "notes": ["The band edges are HSE06's, by our DFT code, 3.1 eV apart. Aligned by the mean electrostatic potential, HSE06's valence-band top lies 0.80 eV below r²SCAN's, and its conduction-band bottom 0.32 eV above r²SCAN's, whose gap is 2.00 eV with the supercell's settings. These values leave out spin–orbit coupling, which narrows the ground state's gap by 0.03 eV. Unless it is said below, a deep level stays put while those edges move, so its depth changes by that edge's shift.", "Each charge's spin was chosen at a k-point that splits degenerate levels, and in PBEsol unless another came close there, so a higher one may be the true one. Only the nearest neighbours are listed, so longer bonds may be left out.", "The remaining notes are on the crystal's structure and ground state.", "r²SCAN puts Cu's and Ag's filled d levels too high, so such a compound's gap is typically 0.8 to 1.5 eV too narrow, and can close."], "caution": "Some of these results are doubtful; see the notes after them.", "structure": {"cell": {"a": 4.912, "b": 10.467, "c": 7.149, "beta": 93.43}, "sites": [["Ag", "4e", 0.2635, 0.0737, 0.3861], ["Ag", "4e", 0.2625, 0.7521, 0.8867], ["Te", "4e", 0.2427, 0.0978, 0.8642], ["O", "4e", 0.1409, 0.611, 0.6277], ["O", "4e", 0.2424, 0.531, 0.1799], ["O", "4e", 0.2753, 0.2377, 0.6997]], "relaxed_in": "r²SCAN", "starting_structure": "a measured one from the Crystallography Open Database"}, "values": {"stable_charges": null, "transition_levels": null, "formation_energy_with_fermi_level_at_valence_band_top_eV": null, "formation_energy_with_fermi_level_in_mid_gap_eV": null}, "ground_state": {"method": "r²SCAN", "program": "our DFT code", "energy_above_hull_meV_per_atom": 32, "magnetic_order": "none"}, "notes_on_the_results": {"notes": ["Charges from +3 to −1 were calculated, in a supercell of 96 atoms whose images lie 11.8 Å apart. There, at one mean-value k-point, away from Γ, VASP relaxed 18 defect structures with PBEsol, and then, with r²SCAN, the best at each charge that the defect held. A relaxation stops, often at its first step in the second functional, once it is predicted to gain under 4 meV more in the first or 8 meV in the second, and that gain is counted. One that runs out of steps may have up to 50 meV left. The size correction (after Kumagai and Oba) uses a static permittivity of 10.0 to 13.6 by axis. Of three sites it is on the one that is lowest at a charge of −1, by 0.22 and 0.35 eV in PBEsol. Its other charges were started only there, and on another site its levels may differ.", "The defect's levels aren't settled, since at a charge of +3 the whole cell rearranged. Started from the same rearrangement, the perfect supercell gains nothing that matters in PBEsol, so the rearrangement is the defect's own, and reaches too far for this cell.", "The study goes on without counting those runs of the defect, so none of the numbers below is settled. As the Fermi level rises through the gap, the defect's charge goes from +1 to 0, then −1. (+1/0) lies 0.85 eV above the valence-band top and 2.27 eV below the conduction-band bottom. (0/−1) lies 1.24 eV above the valence-band top and 1.88 eV below the conduction-band bottom. But one of the defect's orbitals is on the border between those that move with their band edge and those that don't, which leaves its donor level (between 2.27 and 3.07 eV below the conduction-band bottom) unsettled. A missing state could only deepen the acceptor level.", "At a charge of −1, it has 1 Te at 1.95 Å and 4 Ag at 2.15 to 2.39 Å, where O had 1 Te at 1.89 Å and 1 Ag at 2.54 Å, and lies 0.3 Å off the site, and one Ag atom has moved 1.1 Å towards the defect's site. At a charge of 0, with one unpaired electron and 45% of the atoms' spin on one N and one Ag, it has 1 Te at 1.99 Å and 4 Ag at 2.14 to 2.39 Å, where O had 1 Te at 1.89 Å and 1 Ag at 2.54 Å, and one Ag atom has moved 1.1 Å towards the defect's site. At a charge of +1, with two unpaired electrons and 34% of the atoms' spin on one N and one Ag, it has 1 Te at 2.02 Å and 4 Ag at 2.14 to 2.43 Å, where O had 1 Te at 1.89 Å and 1 Ag at 2.54 Å, and one Ag atom has moved 1.0 Å towards the defect's site.", "Formation energy, not settled: 3.76 eV with the Fermi level in mid-gap (3.24 eV at the valence-band top and 2.21 eV at the conduction-band bottom), with chemical potentials, counted from the elements at 0 K, of −1.03 eV for N and −0.84 eV for O, in equilibrium with N₂ gas at 1000 K and 1 bar, solid TeO₂ from the Materials Project, solid Ag₁₃O₆Te (structure by analogy) and solid AgTeO₃ from the Materials Project. By these energies the crystal can't form from O₂ at 1000 K and 1 bar (−1.10 eV for O), so, of the growths that its competing phases allow, the one that needs the least of that gas is taken, whether or not it is the best. These energies put the crystal 32 meV per atom above its competing phases of other formulas, so it is taken as level with them, which narrows the chemical potentials' range or fixes them.", "At a charge of 0 the defect can capture an electron from the conduction-band bottom, which frees 1.88 eV. Its luminescence isn't settled, since its levels aren't, so these numbers are only for information. The atoms then move, by 6.8 amu^½ Å in mass-weighted distance, and give 0.44 eV to phonons, so the emission peaks at 1.44 eV. Of that relaxation, 0.19 eV is the correction for the cell's size, mostly for the ions' polarisation beyond it. The motion and its forces are only those within the cell. By the forces that set off that motion, the phonons' mean energy is 43 meV, and so the Huang–Rhys factor is 10. That makes the band 0.33 eV wide at half its height in the cold, and 0.39 eV at 300 K. The two states' parabolas cross 1.2 eV up, which is the classical barrier to capture without light. Any error in HSE06's gap passes into these energies.", "At a charge of +3 and +1 at least one starting structure didn't settle, or rearranged the whole cell, and is left out.", "These further numbers aren't settled. Another state at a charge of +3 isn't counted, since the whole cell rearranged. If it is counted, then by r²SCAN's own states, at +3, +2, +1, 0 and −1, (+3/+1) lies 0.23 eV above the valence-band top."]}, "run_times": {"this_property": ["Our DFT code, r²SCAN single point (24 atoms, 36 k-points): 12 s on 4 vCPUs (AMD EPYC 9R45).", "Our DFT code, HSE06 single point with band energies (24 atoms, 45 k-points, bands at 1 k-point): 5.6 min on 16 vCPUs (AMD EPYC).", "Our DFT code, r²SCAN single point with band energies (24 atoms, 72 k-points, bands at 4 k-points): 14 s on 16 vCPUs (AMD EPYC).", "Our DFT code, r²SCAN DFPT Γ-point phonons, permittivity and Born charges with their ground state (24 atoms, 48 k-points, further k-points of its own for the field's response): 2.0 min on 16 vCPUs (Intel Xeon).", "pydefect, finite-size charge corrections, 28 runs: 2 to 4 s each on 4 vCPUs, summing to 62 s.", "Its runs, timed or not, include those on the perfect crystal, and any on an element, but not those behind its hull of competing phases."]}}